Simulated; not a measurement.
{"material": "monolayer GeS on Mg(0001)", "family": "contacts to monolayer semiconductors", "design": {"channel": "GeS", "contact": "Mg", "face": null}, "system": "monolayer GeS on Mg(0001)", "channel": "GeS", "contact": "Mg", "contact_structure": "hcp", "contact_face": "(0001)", "method": "One unstrained sheet on a slab of the contact, relaxed in r²SCAN+rVV10 by our DFT code, with 0.1 eV of Gaussian smearing, from a structure that the learned potential PET-MAD had chosen and relaxed. The free sheet's HSE06 band edges, with spin–orbit shifts from r²SCAN in VASP, are placed by the electrostatic potential at the sheet's innermost atoms. The values are the cells' weighted mean.", "check_against_measurements": {"summary": "Against published spectra of 18 monolayers on clean conductors (such as those of Bruix et al.), hole barriers were 0.20 eV off (root mean square, and 0.64 at worst), and the change from one channel to another 0.13 eV off, while three monolayer transistors' electron barriers (Xing et al. and Liu et al.) were 0.16 to 0.63 eV under the calculated ones. The change from one contact to another is much less sure: in those spectra it was 0.23 eV off, no better than predicting no change (0.20), and in devices, mostly of thicker flakes that were calculated as one sheet, it was 0.34 eV off against 0.42, a gain that rests on one laboratory's series, with only 5 of 14 large calculated changes measured at half their size or more. One more measured contact gave no result, as its relaxation didn't settle. A later comparison, with one spectrum each of MoSSe, WSSe, PtTe₂, phosphorene, arsenene and PbI₂ (such as that of Sakano et al.), was worse: their hole barriers were 0.38 eV off (0.73 for phosphorene), and a change of channel 0.41 eV, against 0.73 for predicting none. Beyond those, only the dichalcogenides of Mo and W, PtSe₂, InSe and GaSe were compared. The other properties, the metallic compounds and most of the other contacts weren't.", "properties": {"electron barrier": {"bar": "missed, with an error of 0.23 eV in a change of contact in spectra, against 0.20 for predicting no change, though it met the bar in devices and, over all the spectra, for a change of channel", "least_change_taken_as_resolved": "0.45 eV"}, "hole barrier": {"bar": "missed, with an error of 0.23 eV in a change of contact in spectra, against 0.20 for predicting no change, though it met the bar in devices and, over all the spectra, for a change of channel", "least_change_taken_as_resolved": "0.45 eV"}}, "failed": {"a barrier's change between two contacts, against spectra": "an error in a change of 0.23 eV, against a bar of 0.40 and 0.20 for predicting no change, though it beat that against devices"}}, "limits": "This is an ideal, clean and static contact to an undoped sheet, unlike a metal that is evaporated straight onto one. The free sheet's edges are moved rigidly, which leaves out the contact's screening of the gap and the mixing of their states. Barriers read from transistors can be far lower. Only pure Fe, Co and Ni have spin, and no charge density wave is looked for, though a contact's free top layer can relax into one. The sheet can shift one thin slab's work function by up to about 0.3 eV.", "caution": "Some of these results are doubtful; see the notes after them.", "definitions": "The electron barrier is the sheet's conduction edge less the Fermi level, and the hole barrier the Fermi level less its valence edge. The spacing is between the two facing planes of atoms. The work of separation parts the two without letting either relax.", "free_sheet": {"structure": "puckered", "lattice_A": [3.532, 4.607], "ionisation_energy_eV": 5.555, "electron_affinity_eV": 3.155}, "values": {"electron_barrier_eV": 0.674, "hole_barrier_eV": 1.726, "work_function_of_slab_underside_eV": 3.856, "vacuum_level_change_on_adding_sheet_eV": 0.212, "rigid_work_of_separation_J_per_m2": 0.672, "spacing_between_outer_planes_A": 2.637}, "cells": [{"contact_thickness": "4 planes", "contact_strains": [0.022, -0.0043], "area_A2": 97.64, "weight": 0.5, "values": {"electron_barrier_eV": 0.682, "hole_barrier_eV": 1.717, "work_function_of_slab_underside_eV": 3.856, "vacuum_level_change_on_adding_sheet_eV": 0.226, "rigid_work_of_separation_J_per_m2": 0.683, "spacing_between_outer_planes_A": 2.63}, "largest_force_eV_per_A": 0.022, "structure_from_learned_potential": {"cell_A": [[7.065, 4.607, 0.0], [-7.065, 9.213, 0.0], [0.0, 0.0, 27.122]], "symbols": ["Ge", "Ge", "S", "S", "Ge", "Ge", "S", "S", "Ge", "Ge", "S", "S", "Ge", "Ge", "S", "S", "Ge", "Ge", "S", "S", "Ge", "Ge", "S", "S", "Mg", "Mg", "Mg", "Mg", "Mg", "Mg", "Mg", "Mg", "Mg", "Mg", "Mg", "Mg", "Mg", "Mg", "Mg", "Mg", "Mg", "Mg", "Mg", "Mg", "Mg", "Mg", "Mg", "Mg", "Mg", "Mg", "Mg", "Mg", "Mg", "Mg", "Mg", "Mg", "Mg", "Mg", "Mg", "Mg", "Mg", "Mg", "Mg", "Mg", "Mg", "Mg", "Mg", "Mg"], "positions_A": [[3.327, 7.925, 17.362], [5.04, 10.316, 20.059], [3.281, 8.733, 19.694], [5.044, 10.959, 17.673], [3.346, 12.613, 17.35], [5.122, 15.018, 19.972], [3.354, 13.459, 19.67], [5.136, 15.774, 17.594], [6.917, 3.53, 17.37], [8.68, 5.854, 20.01], [6.924, 4.262, 19.726], [8.696, 6.564, 17.616], [6.885, 8.108, 17.367], [8.602, 10.354, 20.122], [6.834, 8.768, 19.777], [8.592, 10.923, 17.735], [6.857, 12.513, 17.356], [8.606, 14.944, 19.995], [6.837, 13.385, 19.66], [8.614, 15.668, 17.623], [10.452, 8.199, 17.376], [12.192, 10.426, 20.102], [10.427, 8.829, 19.78], [12.201, 11.03, 17.717], [3.846, 4.954, 14.82], [1.908, 2.439, 14.766], [-0.011, -0.055, 14.745], [2.609, 7.945, 14.657], [0.669, 5.385, 14.888], [-1.282, 2.887, 14.676], [1.336, 10.85, 14.836], [-0.594, 8.361, 14.66], [-2.508, 5.837, 14.857], [-1.913, 11.242, 14.813], [-3.833, 8.767, 14.685], [2.141, 4.328, 12.196], [0.214, 1.815, 12.196], [5.352, 3.909, 12.196], [0.856, 7.259, 12.196], [-1.07, 4.746, 12.196], [4.068, 6.84, 12.196], [-0.428, 10.191, 12.196], [-2.355, 7.678, 12.196], [2.783, 9.772, 12.196], [-3.64, 10.609, 12.196], [-5.566, 8.097, 12.196], [3.854, 5.026, 9.605], [1.927, 2.513, 9.605], [0.0, 0.0, 9.605], [2.569, 7.957, 9.605], [0.642, 5.444, 9.605], [-1.284, 2.932, 9.605], [1.284, 10.889, 9.605], [-0.642, 8.376, 9.605], [-2.569, 5.863, 9.605], [-1.927, 11.307, 9.605], [-3.854, 8.795, 9.605], [2.141, 4.328, 7.0], [0.214, 1.815, 7.0], [5.352, 3.909, 7.0], [0.856, 7.259, 7.0], [-1.07, 4.746, 7.0], [4.068, 6.84, 7.0], [-0.428, 10.191, 7.0], [-2.355, 7.678, 7.0], [2.783, 9.772, 7.0], [-3.64, 10.609, 7.0], [-5.566, 8.097, 7.0]]}, "structure_after_dft": {"cell_A": [[7.065, 4.607, 0.0], [-7.065, 9.213, 0.0], [0.0, 0.0, 27.122]], "symbols": ["Ge", "Ge", "S", "S", "Ge", "Ge", "S", "S", "Ge", "Ge", "S", "S", "Ge", "Ge", "S", "S", "Ge", "Ge", "S", "S", "Ge", "Ge", "S", "S", "Mg", "Mg", "Mg", "Mg", "Mg", "Mg", "Mg", "Mg", "Mg", "Mg", "Mg", "Mg", "Mg", "Mg", "Mg", "Mg", "Mg", "Mg", "Mg", "Mg", "Mg", "Mg", "Mg", "Mg", "Mg", "Mg", "Mg", "Mg", "Mg", "Mg", "Mg", "Mg", "Mg", "Mg", "Mg", "Mg", "Mg", "Mg", "Mg", "Mg", "Mg", "Mg", "Mg", "Mg"], "positions_A": [[3.293, 7.993, 17.402], [5.028, 10.297, 20.1], [3.266, 8.692, 19.796], [5.017, 10.882, 17.639], [3.335, 12.598, 17.356], [5.117, 14.966, 20.014], [3.336, 13.424, 19.715], [5.138, 15.758, 17.592], [6.924, 3.534, 17.388], [8.69, 5.845, 20.018], [6.914, 4.276, 19.758], [8.708, 6.602, 17.58], [6.889, 8.201, 17.44], [8.601, 10.379, 20.118], [6.832, 8.757, 19.89], [8.573, 10.888, 17.669], [6.819, 12.5, 17.356], [8.58, 14.893, 20.047], [6.817, 13.325, 19.721], [8.6, 15.622, 17.614], [10.476, 8.247, 17.428], [12.198, 10.466, 20.073], [10.43, 8.848, 19.843], [12.196, 11.081, 17.643], [3.841, 4.964, 14.789], [1.888, 2.444, 14.817], [-0.01, -0.058, 14.703], [2.606, 7.961, 14.623], [0.68, 5.415, 14.891], [-1.302, 2.887, 14.703], [1.344, 10.864, 14.872], [-0.592, 8.377, 14.622], [-2.495, 5.853, 14.893], [-1.918, 11.252, 14.854], [-3.826, 8.766, 14.65], [2.141, 4.328, 12.171], [0.214, 1.815, 12.171], [5.352, 3.909, 12.171], [0.856, 7.259, 12.171], [-1.07, 4.746, 12.171], [4.068, 6.84, 12.171], [-0.428, 10.191, 12.171], [-2.355, 7.678, 12.171], [2.783, 9.772, 12.171], [-3.64, 10.609, 12.171], [-5.566, 8.097, 12.171], [3.854, 5.026, 9.616], [1.927, 2.513, 9.616], [0.0, 0.0, 9.616], [2.569, 7.957, 9.616], [0.642, 5.444, 9.616], [-1.284, 2.932, 9.616], [1.284, 10.889, 9.616], [-0.642, 8.376, 9.616], [-2.569, 5.863, 9.616], [-1.927, 11.307, 9.616], [-3.854, 8.795, 9.616], [2.141, 4.328, 7.005], [0.214, 1.815, 7.005], [5.352, 3.909, 7.005], [0.856, 7.259, 7.005], [-1.07, 4.746, 7.005], [4.068, 6.84, 7.005], [-0.428, 10.191, 7.005], [-2.355, 7.678, 7.005], [2.783, 9.772, 7.005], [-3.64, 10.609, 7.005], [-5.566, 8.097, 7.005]]}}, {"contact_thickness": "5 planes", "contact_strains": [0.022, -0.0043], "area_A2": 97.64, "weight": 0.5, "values": {"electron_barrier_eV": 0.665, "hole_barrier_eV": 1.735, "work_function_of_slab_underside_eV": 3.855, "vacuum_level_change_on_adding_sheet_eV": 0.198, "rigid_work_of_separation_J_per_m2": 0.661, "spacing_between_outer_planes_A": 2.643}, "largest_force_eV_per_A": 0.021, "structure_from_learned_potential": {"cell_A": [[7.065, 4.607, 0.0], [-7.065, 9.213, 0.0], [0.0, 0.0, 29.684]], "symbols": ["Ge", "Ge", "S", "S", "Ge", "Ge", "S", "S", "Ge", "Ge", "S", "S", "Ge", "Ge", "S", "S", "Ge", "Ge", "S", "S", "Ge", "Ge", "S", "S", "Mg", "Mg", "Mg", "Mg", "Mg", "Mg", "Mg", "Mg", "Mg", "Mg", "Mg", "Mg", "Mg", "Mg", "Mg", "Mg", "Mg", "Mg", "Mg", "Mg", "Mg", "Mg", "Mg", "Mg", "Mg", "Mg", "Mg", "Mg", "Mg", "Mg", "Mg", "Mg", "Mg", "Mg", "Mg", "Mg", "Mg", "Mg", "Mg", "Mg", "Mg", "Mg", "Mg", "Mg", "Mg", "Mg", "Mg", "Mg", "Mg", "Mg", "Mg", "Mg", "Mg", "Mg", "Mg"], "positions_A": [[-5.06, 6.178, 19.926], [-3.352, 8.584, 22.618], [-5.109, 7.002, 22.251], [-3.345, 9.246, 20.234], [-5.045, 10.903, 19.924], [-3.265, 13.293, 22.553], [-5.03, 11.73, 22.252], [-3.252, 14.05, 20.174], [-1.474, 1.812, 19.95], [0.293, 4.12, 22.599], [-1.466, 2.528, 22.312], [0.306, 4.815, 20.204], [-1.506, 6.347, 19.935], [0.202, 8.619, 22.682], [-1.562, 7.031, 22.334], [0.193, 9.194, 20.293], [-1.533, 10.8, 19.924], [0.223, 13.217, 22.565], [-1.549, 11.663, 22.232], [0.227, 13.953, 20.195], [2.056, 6.463, 19.95], [3.796, 8.687, 22.684], [2.026, 7.094, 22.357], [3.804, 9.276, 20.299], [3.859, 4.956, 17.382], [1.937, 2.479, 17.262], [0.044, -0.044, 17.408], [2.563, 7.885, 17.404], [0.622, 5.372, 17.325], [-1.302, 2.874, 17.33], [1.328, 10.88, 17.225], [-0.605, 8.325, 17.476], [-2.56, 5.827, 17.241], [-1.884, 11.292, 17.232], [-3.79, 8.771, 17.433], [2.141, 4.328, 14.774], [0.214, 1.815, 14.774], [5.352, 3.909, 14.774], [0.856, 7.259, 14.774], [-1.07, 4.746, 14.774], [4.068, 6.84, 14.774], [-0.428, 10.191, 14.774], [-2.355, 7.678, 14.774], [2.783, 9.772, 14.774], [-3.64, 10.609, 14.774], [-5.566, 8.097, 14.774], [3.854, 5.026, 12.193], [1.927, 2.513, 12.193], [0.0, 0.0, 12.193], [2.569, 7.957, 12.193], [0.642, 5.444, 12.193], [-1.284, 2.932, 12.193], [1.284, 10.889, 12.193], [-0.642, 8.376, 12.193], [-2.569, 5.863, 12.193], [-1.927, 11.307, 12.193], [-3.854, 8.795, 12.193], [2.141, 4.328, 9.604], [0.214, 1.815, 9.604], [5.352, 3.909, 9.604], [0.856, 7.259, 9.604], [-1.07, 4.746, 9.604], [4.068, 6.84, 9.604], [-0.428, 10.191, 9.604], [-2.355, 7.678, 9.604], [2.783, 9.772, 9.604], [-3.64, 10.609, 9.604], [-5.566, 8.097, 9.604], [3.854, 5.026, 7.0], [1.927, 2.513, 7.0], [0.0, 0.0, 7.0], [2.569, 7.957, 7.0], [0.642, 5.444, 7.0], [-1.284, 2.932, 7.0], [1.284, 10.889, 7.0], [-0.642, 8.376, 7.0], [-2.569, 5.863, 7.0], [-1.927, 11.307, 7.0], [-3.854, 8.795, 7.0]]}, "structure_after_dft": {"cell_A": [[7.065, 4.607, 0.0], [-7.065, 9.213, 0.0], [0.0, 0.0, 29.684]], "symbols": ["Ge", "Ge", "S", "S", "Ge", "Ge", "S", "S", "Ge", "Ge", "S", "S", "Ge", "Ge", "S", "S", "Ge", "Ge", "S", "S", "Ge", "Ge", "S", "S", "Mg", "Mg", "Mg", "Mg", "Mg", "Mg", "Mg", "Mg", "Mg", "Mg", "Mg", "Mg", "Mg", "Mg", "Mg", "Mg", "Mg", "Mg", "Mg", "Mg", "Mg", "Mg", "Mg", "Mg", "Mg", "Mg", "Mg", "Mg", "Mg", "Mg", "Mg", "Mg", "Mg", "Mg", "Mg", "Mg", "Mg", "Mg", "Mg", "Mg", "Mg", "Mg", "Mg", "Mg", "Mg", "Mg", "Mg", "Mg", "Mg", "Mg", "Mg", "Mg", "Mg", "Mg", "Mg"], "positions_A": [[-5.1, 6.247, 19.985], [-3.361, 8.563, 22.673], [-5.124, 6.963, 22.369], [-3.364, 9.169, 20.222], [-5.044, 10.893, 19.943], [-3.27, 13.253, 22.58], [-5.05, 11.704, 22.293], [-3.246, 14.039, 20.165], [-1.463, 1.825, 19.974], [0.293, 4.123, 22.59], [-1.477, 2.54, 22.345], [0.311, 4.865, 20.158], [-1.518, 6.453, 20.018], [0.202, 8.63, 22.7], [-1.566, 7.011, 22.462], [0.181, 9.146, 20.255], [-1.561, 10.781, 19.943], [0.196, 13.175, 22.616], [-1.568, 11.607, 22.297], [0.222, 13.911, 20.191], [2.077, 6.525, 20.012], [3.795, 8.722, 22.661], [2.03, 7.098, 22.434], [3.792, 9.322, 20.24], [3.854, 4.963, 17.413], [1.949, 2.475, 17.233], [0.053, -0.034, 17.436], [2.562, 7.896, 17.375], [0.602, 5.37, 17.372], [-1.296, 2.868, 17.288], [1.322, 10.886, 17.2], [-0.596, 8.345, 17.46], [-2.582, 5.818, 17.257], [-1.88, 11.299, 17.204], [-3.778, 8.778, 17.456], [2.141, 4.328, 14.755], [0.214, 1.815, 14.755], [5.352, 3.909, 14.755], [0.856, 7.259, 14.755], [-1.07, 4.746, 14.755], [4.068, 6.84, 14.755], [-0.428, 10.191, 14.755], [-2.355, 7.678, 14.755], [2.783, 9.772, 14.755], [-3.64, 10.609, 14.755], [-5.566, 8.097, 14.755], [3.854, 5.026, 12.177], [1.927, 2.513, 12.177], [0.0, 0.0, 12.177], [2.569, 7.957, 12.177], [0.642, 5.444, 12.177], [-1.284, 2.932, 12.177], [1.284, 10.889, 12.177], [-0.642, 8.376, 12.177], [-2.569, 5.863, 12.177], [-1.927, 11.307, 12.177], [-3.854, 8.795, 12.177], [2.141, 4.328, 9.601], [0.214, 1.815, 9.601], [5.352, 3.909, 9.601], [0.856, 7.259, 9.601], [-1.07, 4.746, 9.601], [4.068, 6.84, 9.601], [-0.428, 10.191, 9.601], [-2.355, 7.678, 9.601], [2.783, 9.772, 9.601], [-3.64, 10.609, 9.601], [-5.566, 8.097, 9.601], [3.854, 5.026, 7.005], [1.927, 2.513, 7.005], [0.0, 0.0, 7.005], [2.569, 7.957, 7.005], [0.642, 5.444, 7.005], [-1.284, 2.932, 7.005], [1.284, 10.889, 7.005], [-0.642, 8.376, 7.005], [-2.569, 5.863, 7.005], [-1.927, 11.307, 7.005], [-3.854, 8.795, 7.005]]}}], "notes_on_the_results": {"known_limit": "For monolayer GeS on Mg(0001), the barriers depend on where in the sheet its HSE06 edges are lined up. If r²SCAN+rVV10's potential is read at the face that is away from the contact, in place of the innermost atoms, the electron barrier is about 0.12 eV higher, and the hole barrier as much lower, which is 5% of the sheet's gap. Which reading is the better is untested here, so that is an uncertainty, and not a correction. Both come from the same runs of our DFT code, and differ because the contact doesn't shift the potential evenly through the sheet."}, "run_times": ["starting structure from the learned potential PET-MAD, 2 runs (68 to 79 atoms): 30 to 31 s each on 16 vCPUs (Intel Xeon).", "r²SCAN+rVV10 relaxation in our DFT code, 2 runs (68 to 79 atoms): 191 to 202 s each on 16 vCPUs (AMD EPYC).", "r²SCAN+rVV10 single point in our DFT code, 2 runs (68 to 79 atoms): 67 to 80 s each on 60 vCPUs (AMD EPYC).", "r²SCAN+rVV10 single points on the whole and its two parts in our DFT code, 2 runs (68 to 79 atoms): 109 to 119 s each on 16 vCPUs (AMD EPYC)."]}